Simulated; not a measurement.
{"formula": "V(CO3)2", "space_group": "P-1", "property": "band gap", "method": {"name": "HSE06, without phonons or spin–orbit coupling", "program": "dft", "known_error": "In our tests on seven magnetic oxides of Ti or V, HSE06's gap was 0.9 to 2.2 eV wider than the measured one."}, "notes": ["Whether the gap is direct is judged in the zone of the magnetic cell, which is twice as large as the crystal's primitive cell and folds its bands.", "Excitations within a partly filled d shell can absorb light far below this gap.", "The remaining notes are on the crystal's structure and ground state.", "r²SCAN+U+rVV10 can choose the wrong magnetic order, or give one to a crystal that really has none.", "A U can give moments to a compound with one d electron that really has none, as it does the metal SrVO₃, and VO₂, whose ions really pair.", "With a U, an order of the d orbitals can distort a crystal far more than it really does."], "caution": "The crystal's structure or ground state is in some doubt; see the notes after the results.", "structure": {"cell": {"a": 4.624, "b": 4.646, "c": 4.807, "alpha": 89.81, "beta": 89.73, "gamma": 61.4}, "sites": [["V", "1a", 0, 0, 0], ["C", "2i", 0.3282, 0.3448, 0.2269], ["O", "2i", 0.0784, 0.6317, 0.2357], ["O", "2i", 0.2758, 0.0936, 0.2209], ["O", "2i", 0.3812, 0.6981, 0.7712]], "relaxed_in": "r²SCAN+U+rVV10 (U = 1 eV on V)", "starting_structure": "a calculated one from the Materials Project"}, "values": {"band_gap_eV": 2.67, "gap_type": "indirect", "least_direct_gap_eV": 2.9, "sizes_of_the_largest_moments_within_atomic_spheres_μB": {"V": 0.81}}, "ground_state": {"method": "r²SCAN+U+rVV10", "program": "dft", "energy_above_hull_meV_per_atom": 68, "band_gap_eV": 1.13, "magnetic_order": "antiferromagnetic"}, "notes_on_the_results": {"notes": ["The remaining notes are on the crystal's structure and ground state.", "The crystal's relaxation began in space group R-3 with 9 atoms in the primitive cell, and didn't keep that symmetry.", "Another structure of this formula, one from the Materials Project in space group P2_1/c, lies 22 meV per atom below the crystal.", "The pattern of the opposed spins is in doubt, since the order that was lowest in rougher runs seems to lack a change of structure by which the ground state gained."]}, "run_times": {"this_property": ["HSE06 single point with band energies (18 atoms, 50 k-points, bands at 10 k-points, spin-polarised): 51 s on 16 vCPUs (Intel Xeon)."]}}